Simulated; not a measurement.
{"formula": "ScNiIrGa", "space_group": "I-4m2", "property": "Mössbauer parameters", "of": {"nucleus": "193Ir"}, "method": {"name": "r²SCAN", "program": "dft", "known_error": "These runs use's own PAW data, which differ from the ground state's."}, "notes": ["Spin–orbit coupling is left out, which can move the gradients at and beside Ir. In our tests it moved some heavy elements' by next to nothing, and Bi's in Bi₂Se₃ by over half."], "structure": {"cell": {"a": 4.106, "c": 6.836}, "sites": [["Sc", "2a", 0, 0, 0], ["Ni", "2c", 0, 0.5, 0.25], ["Ir", "2d", 0, 0.5, 0.75], ["Ga", "2b", 0, 0, 0.5]], "relaxed_in": "r²SCAN", "starting_structure": "a calculated one from the Alexandria database"}, "values": {"sites": {"Ir": {"isomer_shift_mm_per_s": 0.49, "quadrupole_splitting_mm_per_s": 0.93, "Vzz_1e21_V_per_m2": 6.02, "asymmetry": 0, "Vzz_axis": "along c"}}}, "ground_state": {"method": "r²SCAN", "program": "dft", "energy_above_hull_meV_per_atom": 64, "magnetic_order": "none"}, "notes_on_the_results": {"notes": ["The parameters are for atoms at rest. Velocities are for the γ ray of 73 keV. The splitting has the sign of eQVzz, for the ground level's tabulated quadrupole moment Q of +751 mb (Stone, IAEA, INDC(NDS)-0833, 2021).", "By Löwdin's projections in the DFT code, Ir's d orbitals hold 8.15 electrons, and dxy + dx²−y² − (dxz + dyz)/2 − dz² is 0.00, with z along the axis of Vzz. These counts move charge from anions to cations, so they compare only between sites with like neighbours, and to about 0.03 electron. A positive imbalance makes Vzz more positive, but uneven p orbitals, which aren't counted, often outweigh it.", "The isomer shift is against Ir metal, from the density at the nucleus by a straight line that is fitted to the measured shifts of 7 sites. So few sites make the known error itself unsure, and five of them are complex ions, which we calculated in salts of our own choice."]}, "run_times": {"this_property": ["r²SCAN single point with electric field gradients (4 atoms, 18,000 k-points): 2.6 min on 4 vCPUs (Intel Xeon).", "r²SCAN single point with electric field gradients on a coarser k-mesh as a check (4 atoms, 6,912 k-points): 54 s on 4 vCPUs (Intel Xeon).", "r²SCAN single point (4 atoms, 3,888 k-points): 30 s on 4 vCPUs (AMD EPYC).", "Together these used 16 vCPU-minutes."]}}